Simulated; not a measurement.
{"formula": "K3Sr2RhO6", "space_group": "C2/m", "property": "Bader charges", "method": {"name": "r²SCAN, with Bader's analysis of the density", "program": "our DFT code", "known_error": "In our tests on over 100 crystals, our DFT code's and VASP's mean charges of an element differed by 0.01 e in the median, and by about 0.3 e at most, in perchlorates, where our DFT code's match a calculation with all the electrons."}, "notes": ["Sites are numbered by element in the order of the structure's list, and are given only where an element's atoms differ by 0.05 e or more.", "A Bader charge is not an oxidation state: in a salt it's usually smaller, and in an alloy it also counts how the atoms share the space.", "Our own script averages the atoms' charges, and gives any maximum of the density on a bond between two like atoms of a non-metal or metalloid to those atoms.", "The remaining notes are on the crystal's structure and ground state.", "r²SCAN can choose the wrong magnetic order, or give one to a crystal that really has none."], "caution": "The crystal's structure or ground state is in some doubt; see the notes after the results.", "structure": {"cell": {"a": 6.034, "b": 10.476, "c": 6.404, "beta": 108.2}, "sites": [["K", "2a", 0, 0, 0], ["K", "4g", 0, 0.3361, 0], ["Sr", "4h", 0, 0.1684, 0.5], ["Rh", "2d", 0, 0.5, 0.5], ["O", "4i", 0.2943, 0, 0.6833], ["O", "8j", 0.205, 0.3598, 0.6929]], "relaxed_in": "r²SCAN", "starting_structure": "a calculated one from the Alexandria database"}, "values": {"mean_charges_e": {"K": 0.81, "Sr": 1.56, "Rh": 1.74, "O": -1.22}, "charges_of_unlike_sites_e": {"O1": -1.17, "O2": -1.24}, "mean_basin_volumes_Å3": {"K": 18.9, "Sr": 16.8, "Rh": 11.0, "O": 15.2}}, "ground_state": {"method": "r²SCAN", "program": "our DFT code", "energy_above_hull_meV_per_atom": 15, "magnetic_order": "antiferromagnetic"}, "notes_on_the_results": {"notes": ["The remaining notes are on the crystal's structure and ground state.", "Without a U, the gap in r²SCAN of a compound with moments on an open d shell can be several times too narrow.", "The ground state leaves out spin–orbit coupling, which is strong on Rh, and can change or remove the moments, and with them the order and any gap."]}, "run_times": {"this_property": ["Our DFT code, r²SCAN single point with Bader charges (24 atoms, 108 k-points, spin-polarised): 62 s on 16 vCPUs (Intel Xeon)."]}}